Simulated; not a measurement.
{"formula": "SrCl2", "space_group": "Fm-3m", "property": "the elastic constants, and the bulk, shear and Young's moduli, in a hybrid", "method": {"name": "small strains in a hybrid, starting from the crystal as relaxed in r²SCAN0", "program": "dft", "run_in": "r²SCAN0", "as_run": ["The DFT code strained the relaxed crystal in r²SCAN0. Its stresses are corrected for a coarse k-mesh by runs of r²SCAN."], "in_general": "The crystal is strained slightly along each independent direction, in the hybrid that relaxed it and its own magnetic order. Each cell's atoms are relaxed on a coarse k-mesh, and r²SCAN's change of stress on a fine one corrects for that, except in a magnetic or correlated insulator, or where a strain nearly closes r²SCAN's gap. The moduli are Hill's means at 0 K. The DFT code relaxes the crystal and each strained cell's atoms, and gives the stresses. Our own scripts combine them and fit the constants."}, "notes": ["The DFT code strained the relaxed crystal in r²SCAN0. Its stresses are corrected for a coarse k-mesh by runs of r²SCAN."], "structure": {"cell": {"a": 6.979}, "sites": [["Sr", "4a", 0, 0, 0], ["Cl", "8c", 0.25, 0.25, 0.25]], "relaxed_in": "r²SCAN0", "starting_structure": "a measured one from the Crystallography Open Database"}, "values": {"bulk_modulus_in_GPa": 38, "shear_modulus_in_GPa": 16, "Young's_modulus_in_GPa": 41}, "notes_on_the_results": {"notes": ["Elastic constants in GPa (atoms relaxed under strains of about 1%): C₁₁ = 75.5, C₁₂ = 19.9, C₄₄ = 10.3.", "A polycrystal, by Hill's mean: bulk modulus 38.4 GPa, shear modulus 15.5 GPa, Young's modulus 41.1 GPa, Poisson's ratio 0.32.", "Held at the hybrid's lattice and not its own, and with its atoms relaxed, r²SCAN gives a bulk modulus of 38.8 GPa and a shear modulus of 15.3 GPa."]}, "run_times": {"this_calculation": ["r²SCAN relaxation in a fixed cell for the elastic constants, 3 runs (3 atoms, 6×6×6 k-mesh): from 2 s (1 step) to 6 s (3 steps) on 4 vCPUs (AMD EPYC), summing to 12 s.", "r²SCAN0 relaxation in a fixed cell for the elastic constants, 2 runs (3 atoms, 4×4×4 k-mesh): 10 s (2 steps) and 12 s (1 step) on 16 vCPUs (AMD EPYC).", "r²SCAN single point for the elastic constants, 4 runs (3 atoms): from 1 s (4×4×4 k-mesh) to 2 s (6×6×6 k-mesh) on 4 vCPUs (AMD EPYC), summing to 6 s.", "Together these used 7.1 vCPU-minutes."]}}